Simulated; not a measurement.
{"formula": "TlCm5Se8", "space_group": "I-4", "property": "electric field gradients and quadrupole couplings", "method": {"name": "r²SCAN+rVV10", "program": "dft", "known_error": "In our tests on 74 crystals, none a known magnet or with a U, 83 quadrupole couplings lay typically 10% from the measured ones, but small ones can be far off, and in four salts with nearly degenerate d orbitals Fe's Mössbauer splittings were mostly 1.6 to 3 times too large."}, "notes": ["The gradients are for atoms at rest. Vzz is the tensor's principal value of largest size. A site's number counts its element's sites in the structure's order.", "Spin–orbit coupling is left out, which can move the gradients at and beside Tl and Cm. In our tests it moved some heavy elements' by next to nothing, and Bi's in Bi₂Se₃ by over half.", "We haven't compared a gradient at Tl with measurement, so the known error doesn't cover it.", "The gradients are those of the magnetic state, whose order, uneven filling of the orbitals or slight distortion can give a site a gradient or an asymmetry that the structure's symmetry forbids. Where it makes a site's atoms differ, the largest is given.", "The remaining notes are on the crystal's structure and ground state.", "Nearly all the compounds of Cm from which the hull is built are copies of like elements' compounds, so a missing competing phase is likelier than usual.", "The gap in r²SCAN+rVV10 is typically 20 to 30% too narrow, by our tests.", "r²SCAN+rVV10 can choose the wrong magnetic order, or give one to a crystal that really has none."], "caution": "Some of these results are doubtful; see the notes after them.", "structure": {"cell": {"a": 8.925, "c": 8.812}, "sites": [["Tl", "2a", 0, 0, 0], ["Cm", "2c", 0, 0.5, 0.25], ["Cm", "8g", 0.1348, 0.2546, 0.6283], ["Se", "8g", 0.071, 0.1838, 0.3133], ["Se", "8g", 0.0787, 0.3351, 0.9461]], "relaxed_in": "r²SCAN+rVV10", "starting_structure": "a guess, made by putting other elements into another crystal's structure, with its cell estimated from like compounds, by learned potentials and a fit to DFT's volumes"}, "values": {"sites": {"Tl": {"Vzz_1e21_V_per_m2": 8.62, "asymmetry": 0.0}, "Cm1": {"Vzz_1e21_V_per_m2": null}, "Cm2": {"Vzz_1e21_V_per_m2": null}, "Se1": {"Vzz_1e21_V_per_m2": -4.01, "asymmetry": 0.33}, "Se2": {"Vzz_1e21_V_per_m2": -3.34, "asymmetry": 0.61}}}, "ground_state": {"method": "r²SCAN+rVV10", "program": "dft", "energy_above_hull_meV_per_atom": 29, "magnetic_order": "ferrimagnetic", "kind_of_order_is_decided_in_this_method": false}, "notes_on_the_results": {"notes": ["In 10²¹ V/m², Vzz comes out as +14.5 (asymmetry 0.03) at Cm1 and +23.2 (asymmetry 0.51) at Cm2. That isn't given as a value, since the f shell may be partly filled, and this calculation can't be relied on for which of its orbitals are filled.", "By Löwdin's projections, Se1's p orbital along the axis of Vzz holds 1.54 electrons, and the two across it 1.52 each on average; Se2's p orbital along the axis of Vzz holds 1.55 electrons, and the two across it 1.52 each on average. These counts move charge from anions to cations, so they compare only between sites with like neighbours, and to about 0.03 electron. In our tests an imbalance of under 0.2 electron followed the gradient poorly.", "The remaining notes are on the crystal's structure and ground state.", "The magnetic order is undecided, since the lowest states are too close to rank with confidence.", "The gap depends on the order: in r²SCAN+rVV10 and on the same k-points, another state, with opposed spins and no net moment, has a gap that is 0.12 eV wider."]}, "run_times": {"this_property": ["r²SCAN+rVV10 single point with electric field gradients (14 atoms, 6×6×6 k-mesh, spin-polarised): 4.1 min on 16 vCPUs (Intel Xeon).", "r²SCAN+rVV10 single point (14 atoms, 6×6×6 k-mesh, spin-polarised): 5.7 min on 16 vCPUs (Intel Xeon).", "Together these used 2.6 vCPU-hours."]}}